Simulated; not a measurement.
{"formula": "Sc4Pd3Sn", "space_group": "R-3m", "property": "Mössbauer parameters", "of": {"nucleus": "119Sn"}, "method": {"name": "r²SCAN", "program": "dft", "known_error": "In our tests its isomer shifts missed 27 measured ones by 0.12 mm/s on average, and its splittings were typically a quarter off, and too large for tin(II)."}, "notes": ["The parameters are for atoms at rest. Velocities are for the γ ray of 23.87 keV. The splitting has the sign of eQVzz, for the excited level's tabulated quadrupole moment Q of −132 mb (Stone, IAEA, INDC(NDS)-0833, 2021).", "The isomer shift is against CaSnO₃ or SnO₂, from the density at the nucleus by a straight line that is fitted to the measured shifts of 27 sites. How well it ranks similar crystals hasn't been tested.", "Spin–orbit coupling is left out, which can move the gradients at and beside Sn. In our tests it moved some heavy elements' by next to nothing, and Bi's in Bi₂Se₃ by over half."], "values": {"sites": {"Sn": {"isomer_shift_mm_per_s": 1.82, "quadrupole_splitting_mm_per_s": 0.23, "Vzz_1e21_V_per_m2": -2.74, "asymmetry": 0, "Vzz_axis": "along c (towards a neighbouring Sc)"}}}, "structure": {"cell": {"a": 4.753, "c": 23.303}, "sites": [["Sc", "6c", 0, 0, 0.1176], ["Sc", "6c", 0, 0, 0.3695], ["Pd", "3a", 0, 0, 0], ["Pd", "6c", 0, 0, 0.2435], ["Sn", "3b", 0, 0, 0.5]], "relaxed_in": "r²SCAN", "starting_structure": "a calculated one from the Alexandria database"}, "ground_state": {"method": "r²SCAN", "program": "dft", "energy_above_hull_meV_per_atom": 38, "magnetic_order": "none"}, "notes_on_the_results": {"notes": ["By Löwdin's projections, Sn's valence shell holds 1.43 s and 3.45 p electrons, of which the p orbital along the axis of Vzz holds 1.17 electrons, and the two across it 1.14 each on average. These counts move charge from anions to cations, so they compare only between sites with like neighbours, and to about 0.03 electron. In our tests an imbalance of under 0.2 electron followed the gradient poorly. In a few test crystals an s electron was worth about +3.6 mm/s of shift, and a p electron −0.4."]}, "run_times": {"this_property": ["r²SCAN single point with electric field gradients, 2 runs (8 atoms): 8 s (1,323 k-points) and 14 s (2,916 k-points) on 16 vCPUs (AMD EPYC).", "r²SCAN single point (8 atoms, 784 k-points): 24 s on 4 vCPUs (AMD EPYC).", "Together these used 7.5 vCPU-minutes."]}}